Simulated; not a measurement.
{"title": "A matched pair for the selective deposition of Ru: Ru(EtCp)₂, with SiMe₃(NMe₂) as the inhibitor, on Ru(0001) and on H-terminated SiC", "precursor": "Ru(EtCp)₂ [bis(ethylcyclopentadienyl)ruthenium]", "inhibitor": "SiMe₃(NMe₂) [(dimethylamino)trimethylsilane]", "co-reactant": "H₂ [hydrogen]", "series": ["Selective deposition: Ru(EtCp)₂ [bis(ethylcyclopentadienyl)ruthenium], after SiMe₃(NMe₂) [(dimethylamino)trimethylsilane], on two surfaces. The first is bare Ru(0001), and the second is each member in turn"], "method": "Plane-wave PAW DFT, on periodic slabs. Learned potentials quenched any glass and proposed the poses and paths, and r²SCAN+rVV10 refined the lowest, so it gives the structures, bond lengths and charges. The other functionals' energies are single points on those structures, with hybrids only where the slab has a gap. A lower pose or path may exist, and only a few sorts of first reaction were searched. On a layer those were up to three sorts at what is left of the surface, and one attack on the inhibitor.", "known_errors": "Such calculations failed our test of whether they predict a measured selectivity. A kinetic rule, which we fixed beforehand, turned their energies into a call of growth on one surface, on the other, or with no selectivity. It was right for 22 of 50 published cases (44%), where always saying “no selectivity” is right for 25. Of the 25 selective cases it got 6 and had 3 backwards, and it called 9 of the other 25 selective. Where all the functionals agreed it was right for 19 of 38. On 24 further cases it got 11, as does that same guess. This tests the slabs, the energies and that rule together, and says nothing of any one energy's accuracy. The simpler comparisons of rates that are given here weren't tested themselves, and neither they nor the methods' agreement should be read as a forecast of whether or where a film grows. Each surface is one small, ideal patch, which is taken to stay as it is. A rate is that of the most reactive site that was found, however scarce, so a face with few such sites can seem as reactive as one with many. Steps, grain boundaries, dirt, later reactions, the precursor's decomposition in the gas and the growth of nuclei are left out, so a ratio of first steps' rates isn't a film's selectivity. This method's transition states missed our check against measurements: r²SCAN+rVV10 put 18 of 19, mostly of small molecules on silicon and metals, lower against the gas than experiments do, and was off by 0.38 eV on average (76% of their mean size, or 3.7 decades in a rate at 250 °C), and rev-vdW-DF2 by 0.30 eV (59%). A second check judged r²SCAN+rVV10's mean errors by pass marks that we fixed beforehand. Its measurements are mostly of small molecules, and its desorptions mostly of weakly bound ones, near 200 K. The 55 free-energy barriers to desorption from metals were 22% off, mostly too high, which passes, but is no better than guessing one value for all (rev-vdW-DF2 was 30% off, mostly too low, and misses). Without Au and Ag r²SCAN+rVV10's error is 32%, which would miss. The 31 on bare oxides and graphite were 18% off, which passes (rev-vdW-DF2 was 29% off, and misses). The 20 prefactors of desorption were 1.5 decades off, mostly too high, which only just passes, but is no better than guessing one value for all. The 16 free-energy barriers to a first reaction on metals were 26% off, mostly too low, which misses (rev-vdW-DF2 was 26% off, mostly too low, and misses). The 14 free-energy barriers to a layer's decomposition on metals were 51% off, mostly too high, which misses, and is no better than guessing one value for all (rev-vdW-DF2 was 50% off, and misses). The worst was four times too high, in a perfect layer that left its fragments no free site, and 3 more layers gave no value. The 10 chances that a precursor reacts at a collision were 4.2 decades off, too high in 8, which misses, and is no better than guessing one value for all (rev-vdW-DF2 was 4.0 decades off, too high in 8, and misses). About half of those references are our estimates from the dose that saturates a face, whereas the calculation is for its best site. The 12 chances that H₂ or CH₄ reacts at a collision with a metal were 1.6 decades off, too high in 12, which passes (rev-vdW-DF2 was 1.0 decades off, too high in 10, and passes). The 43 full layers' densities were 27% off, which misses. On metals the outcome was right for 42 of 43 molecules that react on heating, and 18 of 27 that leave whole, which misses. Another 5 of its slowest cases hadn't ended. No rate was checked for a precursor of Mo, Ru or Hf, on a native oxide, or for any precursor on a layer.", "definitions": "Energies are electronic ones, in eV, with no zero-point term. A binding energy, a top and a reaction energy count from the surface and the molecule apart, and are negative where they lie lower. A reaction's top is its highest saddle, or what stands in for one, and its products may lie higher still. Its barrier is that top above the whole molecule's bound state, as it's given. No barrier was searched between that state and the gas or a path's start, so the desorption barrier is taken as the binding's size. A reaction's values are those of the site where its path was followed, and its product may lie lower at another. A table of the fastest reaction's rates takes each method's own fastest at each temperature. But on a layer each reaction's way in from the gas was followed too, and gives the top where it's the harder step. A layer's loss counts from the intact layer, with any co-reactant apart. It's that of one of the better-held molecules, so a weaker one may go sooner, and the last ones later. A method that has no value for it is given r²SCAN+rVV10's in the fates. Those and the uptakes are a freshly dosed layer's, before any co-reactant. A star marks what is bound to the surface, and ·H a molecule or ligand that has taken up a hydrogen.", "rates": {"about": "Rates are by transition-state theory, from each named method's energies on r²SCAN+rVV10's structures, with a value for each temperature. The spread is the range of the methods' logarithms. rev-vdW-DF2 and optB88-vdW are close kin, so their agreement shows little. Gases are ideal, with their translation, rigid rotation, symmetry number and spin. Calculated vibrations are r²SCAN+rVV10's harmonic ones, of the whole molecule and of the surface's light atoms that it engages. A small imaginary one counts as real, and any under 50 cm⁻¹ is raised to that. Estimated vibrations come from a rule of ours, which turns a gas's rigid motions into soft vibrations and is fitted to calculated ones, so their prefactors are only typical ones. On 919 calculated states, most of them outside that fit, it misses the free energy's thermal part by 12% on average (about 13-fold in a rate at 280 °C), and by far more with bulky ligands, so it's shifted to match a like calculated state where there is one. For a bulky precursor that is bonded or reacting on an insulator's layer, that shift instead comes from fits of ours to how tightly its structure is held, made on about 4,000 calculated states. With each face left out in turn, they miss those states' thermal part by 5% on average (about threefold in a rate at 250 °C). They're less sure in the most crowded states, and at a top that is no saddle. On a conductor's layer the same fits are used, and are less sure, since they were made on insulators. They're corrected there by half of their mean miss on the clean face, for that precursor or else for others. Every site is taken to cover 0.2 nm², to match the calculated one, to ignore its neighbours and to trap each molecule that strikes it while it's empty. Desorption follows from that by detailed balance. “At once” marks a constant over kT/h, about 10¹³ s⁻¹, where this theory fails and no spread is given. A reaction's rate is how fast an unreacted site is converted for good, if that were its only reaction. A product can fall back until its by-product leaves, or until a further step uses it up, which is assumed to take a second. Only the time that a site spends unreacted is counted, so a rate can exceed that step's. A layer's group that leaves as a molecule counts as lost only once it's in the gas. An H atom that splits off an arriving molecule on a metal is assumed not to return. The rate includes the wait for a molecule, so it can't exceed the collisions, and methods that all reach that limit may still differ on the barrier. Tunnelling, other conformers and a weakly bound molecule's free gliding are left out, so the spread isn't the whole error. These are single steps on an ideal face, and not rates of growth.", "celsius": [150, 250, 350], "pressures_Pa": {"precursor": 10, "inhibitor": 100, "co-reactant": 100}}, "surfaces": {"Ru(0001)": {"is": "bare Ru(0001)", "work_function_eV": {"r²SCAN+rVV10": 5.15}}, "H-terminated SiC": {"is": "4H-SiC(0001), with one H on each top Si atom", "note": "It ends on a hexagonally stacked bilayer, which is one of this polytype's two sorts of terrace.", "slab's_band_edges_from_the_vacuum_eV": {"r²SCAN+rVV10": {"highest_filled": -6.14, "lowest_empty": -3.3}, "HSE06-D3(BJ)": {"highest_filled": -6.51, "lowest_empty": -3.08}}}}, "precursor_on_the_clean_surfaces": {"Ru(0001)": {"cell": "1.01 nm², 64 atoms before the gas, 3×3 k-points and 510 eV", "doubts": ["Some of these results are doubtful; see the notes after them."], "whole_molecule": {"held_by": "3 bonds between its Ru and the face's Ru and 5 bonds between its C and the face's Ru", "shortest_distances_Å": {"its Ru to the face's Ru": 2.56, "its C to the face's Ru": 2.14}, "its_most_stretched_bond": "Ru–C, by 114%", "bader_charge_of_the_bound_molecule_e": -0.38, "binding_energy_eV": {"r²SCAN+rVV10": -3.15, "rev-vdW-DF2": -2.7, "optB88-vdW": -2.62, "spread": "0.53 eV (17%)"}, "vibrations": "calculated", "desorption": {"log10_prefactor_per_second_at_250_C": 18.1, "log10_rate_constant_per_second": {"r²SCAN+rVV10": [-20.3, -13.0, -8.0], "rev-vdW-DF2": [-15.0, -8.6, -4.3], "optB88-vdW": [-14.0, -7.9, -3.7], "spread": [6.3, 5.1, 4.3]}}}, "fastest_reaction_by_r²SCAN+rVV10_at_250_C": {"equation": "Ru(EtCp)₂ → C₁₄H₁₇Ru* + H*, by C–H scission", "doubts": ["Its top is the highest structure on the lowest way through all that DFT's search calculated, and may be no true saddle.", "Some of these results are doubtful; see the notes after them."], "sort": "scission of one of its C–H bonds", "lengths_at_its_top_Å": {"C–H, parting": 1.44}, "bader_charge_of_the_gas's_atoms_at_its_end_e": -0.59, "barrier_eV": {"r²SCAN+rVV10": 0.21, "rev-vdW-DF2": 0.18, "optB88-vdW": 0.22, "spread": "0.04 eV (19%)"}, "reaction_energy_eV": {"r²SCAN+rVV10": -3.94, "rev-vdW-DF2": -3.44, "optB88-vdW": -3.31, "spread": "0.63 eV (16%)"}, "vibrations": "calculated", "log10_prefactor_per_second_at_250_C": 13.0, "notes_on_the_results": {"doubts": ["An approximate top stands in for its transition state, so its rate is rough.", "On its path the molecule comes near its periodic image, so the values include that contact."]}}, "log10_rate_of_the_fastest_reaction_per_site_per_second": {"r²SCAN+rVV10": [4.2, 4.1, 4.1], "rev-vdW-DF2": [4.2, 4.1, 4.1], "optB88-vdW": [4.2, 4.1, 4.1], "spread": [0.0, 0.0, 0.0]}, "other_reactions": [{"equation": "Ru(EtCp)₂ → Ru(EtCp)* + EtCp*", "no_result": "DFT followed it, but its top, its product or its rate was unsound, so its values are left out. As calculated it wasn't clearly faster than those that are given, though it might be."}], "notes_on_the_results": {"doubts": ["The bound molecule comes within 2.3 Å of its periodic image, so its energy includes that contact.", "The bound molecule has a bond far longer than in the gas (Ru–C, by 114%), so it's only loosely called whole. Its binding, and the barriers that count from it, are those of a molecule that has already opened or partly come apart."]}}, "H-terminated SiC": {"cell": "0.98 nm², 120 atoms before the gas, 1×1 k-points and 510 eV", "doubts": ["Some of these results are doubtful; see the notes after them."], "whole_molecule": {"held_by": "no bond or hydrogen bond, going by distances", "shortest_distances_Å": {"its H to the face's H": 2.26}, "bader_charge_of_the_bound_molecule_e": -0.02, "binding_energy_eV": {"r²SCAN+rVV10": -0.61, "rev-vdW-DF2": -0.63, "optB88-vdW": -0.88, "HSE06-D3(BJ)": -0.83, "ωB97M-V": -0.77, "spread": "0.27 eV (44%)"}, "vibrations": "calculated", "desorption": {"log10_prefactor_per_second_at_250_C": 16.8, "log10_rate_constant_per_second": {"r²SCAN+rVV10": [10.7, 11.9, 12.7], "rev-vdW-DF2": [10.5, 11.8, 12.6], "optB88-vdW": [7.5, 9.3, 10.5], "HSE06-D3(BJ)": [8.2, 9.8, 10.9], "ωB97M-V": [8.8, 10.4, 11.4], "spread": [3.2, 2.6, 2.2]}}}, "fastest_reaction_by_r²SCAN+rVV10_at_250_C": {"equation": "Si–H* + Ru(EtCp)₂ → Si–Ru(EtCp)* + EtCpH", "doubts": ["Some of these results are doubtful; see the notes after them."], "sort": "exchange of its EtCp with the face's Si–H", "lengths_at_its_top_Å": {"Si–H, parting": 3.46, "H–C, forming": 1.12, "Ru–Si, forming": 2.66}, "barrier_eV": {"r²SCAN+rVV10": 3.37, "rev-vdW-DF2": 3.28, "optB88-vdW": 3.22, "HSE06-D3(BJ)": 3.53, "spread": "0.31 eV (9%)"}, "reaction_energy_with_the_by_product_in_the_gas_eV": {"r²SCAN+rVV10": 1.59, "rev-vdW-DF2": 1.48, "optB88-vdW": 1.43, "HSE06-D3(BJ)": 1.34, "spread": "0.25 eV (16%)"}, "vibrations": "calculated", "log10_prefactor_per_second_at_250_C": 12.6, "notes_on_the_results": {"doubts": ["Another proposed path, which might be lower, came to nothing in DFT.", "One of its bonds parts where no saddle was located, so its saddle is that of another stage.", "Its saddle is very loose, or another motion's."]}}, "log10_rate_of_the_fastest_reaction_per_site_per_second": {"r²SCAN+rVV10": [-34.3, -27.8, -23.4], "rev-vdW-DF2": [-33.1, -26.8, -22.6], "optB88-vdW": [-29.3, -23.8, -20.0], "HSE06-D3(BJ)": [-33.6, -27.3, -22.9], "spread": [5.0, 4.0, 3.4]}, "notes_on_the_results": {"doubts": ["The bound molecule comes within 2.7 Å of its periodic image, so its energy includes that contact."]}}}, "inhibitor_on_the_clean_surfaces": {"Ru(0001)": {"cell": "1.01 nm², 64 atoms before the gas, 3×3 k-points and 510 eV", "whole_molecule": {"held_by": "1 bond between its N and the face's Ru", "shortest_distances_Å": {"its N to the face's Ru": 2.35}, "its_most_stretched_bond": "Si–N, by 5%", "bader_charge_of_the_bound_molecule_e": 0.03, "binding_energy_eV": {"r²SCAN+rVV10": -1.45, "rev-vdW-DF2": -1.1, "optB88-vdW": -1.15, "spread": "0.35 eV (24%)"}, "vibrations": "calculated", "desorption": {"log10_prefactor_per_second_at_250_C": 18.7, "log10_rate_constant_per_second": {"r²SCAN+rVV10": [1.7, 5.0, 7.2], "rev-vdW-DF2": [5.9, 8.4, 10.0], "optB88-vdW": [5.3, 7.9, 9.6], "spread": [4.2, 3.4, 2.8]}}}, "fastest_reaction_by_r²SCAN+rVV10_at_250_C": {"equation": "SiMe₃(NMe₂) → C₅H₁₄NSi* + H*, by C–H scission", "doubts": ["Some of these results are doubtful; see the notes after them."], "sort": "scission of one of its C–H bonds", "lengths_at_its_top_Å": {"C–H, parting": 1.45}, "bader_charge_of_the_gas's_atoms_at_its_end_e": -0.6, "barrier_eV": {"r²SCAN+rVV10": 0.3, "rev-vdW-DF2": 0.34, "optB88-vdW": 0.47, "spread": "0.17 eV (57%)"}, "top_eV": {"r²SCAN+rVV10": -1.16, "rev-vdW-DF2": -0.77, "optB88-vdW": -0.69, "spread": "0.47 eV (41%)"}, "reaction_energy_eV": {"r²SCAN+rVV10": -2.25, "rev-vdW-DF2": -1.81, "optB88-vdW": -1.68, "spread": "0.57 eV (25%)"}, "vibrations": "calculated", "log10_prefactor_per_second_at_250_C": 12.0, "notes_on_the_results": {"doubts": ["Its reaction energy is that of a lower form of the product, to which no way was calculated."]}}, "log10_rate_of_the_fastest_reaction_per_site_per_second": {"r²SCAN+rVV10": [5.4, 5.3, 5.3], "rev-vdW-DF2": [5.4, 5.3, 5.1], "optB88-vdW": [5.4, 5.2, 4.7], "spread": [0.0, 0.1, 0.6]}, "other_reactions": [{"equation": "SiMe₃(NMe₂) → SiMe₃* + NMe₂*", "doubts": ["Some of these results are doubtful; see the notes after them."], "r²SCAN+rVV10": {"reaction_energy_eV": -2.14}, "notes_on_the_results": {"doubts": ["No path was found.", "On its path the molecule comes near its periodic image, so the values include that contact.", "Its reaction energy is that of a lower form of the product, to which no way was calculated."]}}]}, "H-terminated SiC": {"cell": "0.98 nm², 120 atoms before the gas, 1×1 k-points and 510 eV", "whole_molecule": {"held_by": "no bond or hydrogen bond, going by distances", "shortest_distances_Å": {"its N to the face's H": 2.72}, "bader_charge_of_the_bound_molecule_e": -0.01, "binding_energy_eV": {"r²SCAN+rVV10": -0.41, "rev-vdW-DF2": -0.41, "optB88-vdW": -0.58, "HSE06-D3(BJ)": -0.56, "ωB97M-V": -0.52, "spread": "0.17 eV (41%)"}, "vibrations": "calculated", "desorption": {"log10_rate_constant_per_second": {"r²SCAN+rVV10": [12.9, "at once", "at once"], "rev-vdW-DF2": [12.8, "at once", "at once"], "optB88-vdW": [10.9, 12.0, 12.7], "HSE06-D3(BJ)": [11.2, 12.2, 12.9], "ωB97M-V": [11.5, 12.5, "at once"], "spread": [2.0, null, null]}}}, "fastest_reaction_by_r²SCAN+rVV10_at_250_C": {"equation": "Si–H* + SiMe₃(NMe₂) → Si–SiMe₃* + HNMe₂", "sort": "exchange of its NMe₂ with the face's Si–H", "lengths_at_its_top_Å": {"Si–H, parting": 3.04, "H–N, forming": 1.02, "Si–Si, forming": 3.15}, "barrier_eV": {"r²SCAN+rVV10": 2.74, "rev-vdW-DF2": 2.62, "optB88-vdW": 2.68, "HSE06-D3(BJ)": 2.71, "ωB97M-V": 2.89, "spread": "0.27 eV (10%)"}, "top_eV": {"r²SCAN+rVV10": 2.33, "rev-vdW-DF2": 2.2, "optB88-vdW": 2.1, "HSE06-D3(BJ)": 2.16, "ωB97M-V": 2.36, "spread": "0.26 eV (11%)"}, "reaction_energy_with_the_by_product_in_the_gas_eV": {"r²SCAN+rVV10": 0.83, "rev-vdW-DF2": 0.76, "optB88-vdW": 0.73, "HSE06-D3(BJ)": 0.52, "ωB97M-V": 0.78, "spread": "0.31 eV (37%)"}, "desorption_barrier_of_the_by_product_eV": {"r²SCAN+rVV10": 0.3, "rev-vdW-DF2": 0.29, "optB88-vdW": 0.4, "HSE06-D3(BJ)": 0.35, "ωB97M-V": 0.35, "spread": "0.11 eV (37%)"}, "vibrations": "calculated", "log10_prefactor_per_second_at_250_C": 9.9}, "log10_rate_of_the_fastest_reaction_per_site_per_second": {"r²SCAN+rVV10": [-32.1, -26.2, -22.3], "rev-vdW-DF2": [-30.5, -25.0, -21.2], "optB88-vdW": [-29.3, -24.0, -20.4], "HSE06-D3(BJ)": [-30.0, -24.5, -20.8], "ωB97M-V": [-32.4, -26.6, -22.5], "spread": [3.1, 2.6, 2.1]}, "other_reactions": [{"equation": "Si–H* + SiMe₃(NMe₂) → Si–NMe₂* + SiHMe₃", "r²SCAN+rVV10": {"reaction_energy_with_the_by_product_in_the_gas_eV": 0.35}}]}}, "inhibitor_layers": {"Ru(0001)": {"form": "a layer of SiC₅H₁₄N from SiMe₃(NMe₂), held by C–Ru and N–Ru bonds (SiMe₃(NMe₂) → SiC₅H₁₄N* + ½ H₂)", "molecules_in_the_cell": 3, "molecules_per_nm2": 1.9, "height_Å": 5.4, "bonds_to_the_face": {"C–Ru": {"for_each_molecule": 3.0, "mean_Å": 2.33}, "N–Ru": {"for_each_molecule": 1.0, "mean_Å": 2.34}}, "share_of_the_face_hidden_from_above": 0.8, "widest_opening_from_above_Å": 1.8, "widest_opening_with_one_missing_Å": 7.6, "energy_of_adding_the_first_eV": {"r²SCAN+rVV10": -1.65, "rev-vdW-DF2": -1.35, "optB88-vdW": -1.29, "spread": "0.36 eV (22%)"}, "loss_by_heat": {"equation": "C₅H₁₄NSi* → CH₂* + C₄H₁₂NSi*", "doubts": ["Only the scission of one of each molecule's Si–C bonds was searched. Its other bonds may part far sooner.", "Some of these results are doubtful; see the notes after them."], "top_eV": {"r²SCAN+rVV10": 0.25, "rev-vdW-DF2": 0.23, "optB88-vdW": 0.3, "spread": "0.07 eV (28%)"}, "reaction_energy_eV": {"r²SCAN+rVV10": -0.73, "rev-vdW-DF2": -0.68, "optB88-vdW": -0.59, "spread": "0.14 eV (19%)"}, "vibrations": "calculated and estimated", "log10_rate_of_crossing_its_top_per_molecule_per_second": {"r²SCAN+rVV10": [10.1, 10.6, 11.0], "rev-vdW-DF2": [10.3, 10.8, 11.1], "optB88-vdW": [9.4, 10.1, 10.5], "spread": [0.9, 0.7, 0.6]}, "notes_on_the_results": {"doubts": ["By r²SCAN+rVV10 at 250 °C its product mostly falls back, so its rate of crossing is an upper limit on its decomposing by this path.", "Another proposed path, which might be lower, came to nothing in DFT.", "In C₅H₁₄NSi* → CH₂* + C₄H₁₂NSi* nothing was followed to the gas. Its products were reached by no joined path, and may still lie far above their lowest places. So the molecule may decompose nearly as fast as it crosses that top.", "Its reaction energy is that of a lower form of the product, to which no way was calculated."]}}, "loss_by_H₂": {"equation": "C₅H₁₄NSi* + H₂ → SiMe₃(NMe₂) + H*", "doubts": ["Some of these results are doubtful; see the notes after them."], "top_eV": {"r²SCAN+rVV10": -0.13, "rev-vdW-DF2": 0.01, "optB88-vdW": 0.06, "spread": "0.19 eV (146%)"}, "reaction_energy_with_the_by_product_in_the_gas_eV": {"r²SCAN+rVV10": 0.61, "rev-vdW-DF2": 0.45, "optB88-vdW": 0.54, "spread": "0.16 eV (26%)"}, "vibrations": "calculated", "log10_rate_per_molecule_per_second": {"r²SCAN+rVV10": [-1.6, 2.5, 4.5], "rev-vdW-DF2": [1.6, 3.6, 3.9], "optB88-vdW": [2.0, 3.4, 3.5], "spread": [3.6, 1.1, 1.0]}, "notes_on_the_results": {"doubts": ["Its path passes through a minimum at -1.14 eV in r²SCAN+rVV10, and its rate includes the wait there, with another state's vibrations standing in for that minimum's.", "This is of H₂'s binding. The face has rearranged under the bound molecule, in that 2 of its Ru–C and 1 of its Ru–H bonds parted. The binding includes that, and no barrier to it was searched for.", "This is of H₂'s binding. The bound molecule has a bond far longer than in the gas (H–H, by 31%), so it's only loosely called whole.", "The layer is crowded, in that its weakest molecule gains 0.4 eV less than a lone one in r²SCAN+rVV10. Any one molecule's loss can relieve that, so a fast loss may only thin the layer."]}}}, "H-terminated SiC": {"no_layer": "No layer was built, since by r²SCAN+rVV10 the whole molecule leaves within a second even at 100 °C, and no reaction that was found would leave a lasting product within an hour at 1 kPa and up to 400 °C."}}, "precursor_on_a_full_layer": {"Ru(0001)": {"note": "These take the layer as given, though r²SCAN+rVV10 doesn't show it to stay at 150 or 250 or 350 °C.", "cell": "1.57 nm², with 163 atoms in the slab and its layer, 2×2 k-points and a cutoff of 510 eV", "not_searched": ["The clean face's reaction Ru(EtCp)₂ → Ru(EtCp)* + EtCp* wasn't searched here."], "whole_molecule": {"held_by": "no bond or hydrogen bond, going by distances", "shortest_distances_Å": {"its H to an inhibitor's H": 2.06}, "height_of_its_Ru_above_the_undisturbed_layer's_highest_heavy_atom_Å": 2.9, "bader_charge_of_the_bound_molecule_e": -0.01, "binding_energy_eV": {"r²SCAN+rVV10": -0.63, "rev-vdW-DF2": -0.56, "optB88-vdW": -0.82, "spread": "0.26 eV (41%)"}, "vibrations": "estimated", "desorption": {"log10_rate_constant_per_second": {"r²SCAN+rVV10": [12.0, "at once", "at once"], "rev-vdW-DF2": [12.8, "at once", "at once"], "optB88-vdW": [9.8, 11.4, 12.5], "spread": [3.0, null, null]}}}, "fastest_reaction_by_r²SCAN+rVV10_at_250_C": {"equation": "Ru(EtCp)₂ → C₁₄H₁₇Ru* + H*, by C–H scission", "doubts": ["Some of these results are doubtful; see the notes after them."], "sort": "scission of one of its C–H bonds", "lengths_at_its_top_Å": {"C–H, parting": 1.51}, "barrier_eV": {"r²SCAN+rVV10": 0.75, "rev-vdW-DF2": 0.95, "optB88-vdW": 0.91, "spread": "0.20 eV (27%)"}, "reaction_energy_eV": {"r²SCAN+rVV10": -0.47, "rev-vdW-DF2": -0.14, "optB88-vdW": -0.47, "spread": "0.33 eV (70%)"}, "vibrations": "estimated", "log10_prefactor_per_second_at_250_C": 12.6, "notes_on_the_results": {"doubts": ["By r²SCAN+rVV10 at 250 °C its H could return within a second, so its rate holds only if that H is carried off.", "The search moved inhibitors by up to 2.6 Å across the face, and the energies include that. No barrier to those moves was calculated, so the layer may block more than this shows."]}}, "log10_rate_of_the_fastest_reaction_per_site_per_second": {"r²SCAN+rVV10": [-1.5, -1.6, -1.6], "rev-vdW-DF2": [-4.8, -4.3, -3.8], "optB88-vdW": [-1.3, -1.4, -1.4], "spread": [3.5, 2.9, 2.4]}}}, "precursor_on_a_layer_with_one_molecule_missing": {"Ru(0001)": {"note": "These take the layer as given, though r²SCAN+rVV10 doesn't show it to stay at 150 or 250 or 350 °C.", "cell": "1.57 nm², with 142 atoms in the slab and its layer, 2×2 k-points and a cutoff of 510 eV", "not_searched": ["No further reaction was searched, since in the learned potential the precursor reacts freely with the face itself."], "whole_molecule": {"held_by": "bonding of its Ru to the face's Ru, bonding of its H to the face's Ru and bonding of its C to the face's Ru", "shortest_distances_Å": {"its H to the face's Ru": 1.79, "its Ru to the face's Ru": 2.47}, "height_of_its_Ru_above_the_undisturbed_layer's_highest_heavy_atom_Å": -2.6, "bader_charge_of_the_bound_molecule_e": -0.33, "binding_energy_eV": {"r²SCAN+rVV10": -0.91, "rev-vdW-DF2": -0.58, "optB88-vdW": -0.83, "spread": "0.33 eV (36%)"}, "vibrations": "estimated", "desorption": {"log10_prefactor_per_second_at_250_C": 18.0, "log10_rate_constant_per_second": {"r²SCAN+rVV10": [6.7, 8.9, 10.3], "rev-vdW-DF2": [10.6, 12.0, 13.0], "optB88-vdW": [7.6, 9.6, 10.9], "spread": [3.9, 3.1, 2.7]}}}, "fastest_reaction_by_r²SCAN+rVV10_at_250_C": {"equation": "Ru(EtCp)₂ → C₁₄H₁₇Ru* + H*, by C–H scission", "doubts": ["Some of these results are doubtful; see the notes after them."], "sort": "scission of one of its C–H bonds", "lengths_at_its_top_Å": {"C–H, parting": 1.4}, "barrier_eV": "Its top lies below the bound state that is given.", "top_eV": {"r²SCAN+rVV10": -1.06, "rev-vdW-DF2": -0.71, "optB88-vdW": -0.91, "spread": "0.35 eV (33%)"}, "reaction_energy_eV": {"r²SCAN+rVV10": -1.36, "rev-vdW-DF2": -0.99, "optB88-vdW": -1.31, "spread": "0.37 eV (27%)"}, "vibrations": "estimated", "notes_on_the_results": {"doubts": ["By r²SCAN+rVV10 at 250 °C its H could return within a second, so its rate holds only if that H is carried off.", "Its saddle wasn't followed down to the reactants and the products."]}}, "log10_rate_of_the_fastest_reaction_per_site_per_second": {"r²SCAN+rVV10": [4.2, 4.1, 4.1], "rev-vdW-DF2": [4.2, 4.1, 4.1], "optB88-vdW": [4.2, 4.1, 4.1], "spread": [0.0, 0.0, 0.0]}}}, "comparison": {"about": "These are calculated steps on ideal slabs, and no forecast of whether or where a film grows, even where the methods agree. A rule that we built on such steps called 22 of 50 published cases of selective deposition rightly (44%), where always saying “no selectivity” gets 25. What follows comes from the same states as the rates above. The precursor's uptake is how often an empty site gains it for at least a second. Where the bound molecule stays that long, every collision is assumed to count, less any that a calculated saddle before that state turns back. Otherwise it's the collisions times the chance of its likeliest reaction that leaves its central atom there. It has a range where a product can fall back or carry that atom off, or where the whole molecule, if it ignored its neighbours, would fill most sites but leaves within a second, as the further step that uses that state up takes a second or no time. Where r²SCAN+rVV10 has a by-product leave within that second, its calculated exit is the further step, and gives no range. By our own criterion the inhibitor stays where a lone molecule takes the layer's form within 100 s at 100 Pa, and then can't return to the gas within a second. A form that loses an H to a metal, or an acidic one to a bare metallic nitride's N or a metal's adsorbed O (whose hop to the metal is assumed), stays instead unless it's over 0.2 eV uphill in free energy, with that H adsorbed or gone as H₂ at 0.1 Pa, and always where we lack the H's energy. The layer is then taken to be complete, unless heat removes one of its molecules, or takes one over the top of a scission on a metal (other than a β hydrogen's), within a second, which may only thin it, and the precursor then has no rate. Nor has it where a form that wouldn't last crosses such a top, or loses one of two fragments other than H, sooner than it returns to the gas. Otherwise, where no form stays the surface is taken to be clean, though a few molecules may still break there, and where only another form does, whose layer wasn't calculated, the precursor has no rate. A layer is full by our own cut-off on what a further molecule gains, and a missing molecule's site is as it was before the inhibitor came. Further bonds, cross-links and reactions of a molecule's leftover ligands are left out, and only a few sorts of loss were searched. A form that has given off a by-product is assumed not to return, though on a hydroxylated oxide it might, by taking a neighbouring OH's proton.", "the_inhibitor's_fate": {"Ru(0001)": {"note": "These leave out a possible way of decomposing, which wasn't searched.", "r²SCAN+rVV10": ["thins or decomposes", "thins or decomposes", "thins or decomposes"], "rev-vdW-DF2": ["thins or decomposes", "thins or decomposes", "thins or decomposes"], "optB88-vdW": ["thins or decomposes", "thins or decomposes", "thins or decomposes"]}, "H-terminated SiC": {"r²SCAN+rVV10": ["reacts too slowly to stay", "reacts too slowly to stay", "reacts too slowly to stay"], "rev-vdW-DF2": ["reacts too slowly to stay", "reacts too slowly to stay", "reacts too slowly to stay"], "optB88-vdW": ["reacts too slowly to stay", "reacts too slowly to stay", "reacts too slowly to stay"], "HSE06-D3(BJ)": ["reacts too slowly to stay", "reacts too slowly to stay", "reacts too slowly to stay"], "ωB97M-V": ["reacts too slowly to stay", "reacts too slowly to stay", "reacts too slowly to stay"]}}, "log10_of_the_precursor's_uptake_on_Ru(0001)_over_that_on_H-terminated SiC": {"without the inhibitor": {"r²SCAN+rVV10": [38.4, 31.9, 27.5], "rev-vdW-DF2": [37.3, 31.0, 26.7], "optB88-vdW": [33.5, 27.9, 24.1], "spread": [4.9, 4.0, 3.4]}}, "at_250_C": {"the inhibitor": "By r²SCAN+rVV10, on Ru(0001) the inhibitor thins or decomposes, and on H-terminated SiC it reacts too slowly to stay. On Ru(0001) heat breaks up a better-held molecule of the layer in very roughly 10^-11 s (C₅H₁₄NSi* → CH₂* + C₄H₁₂NSi*, -0.7 eV), though its fragments may rejoin. What that leaves can differ from the calculated gap. On Ru(0001) H₂ removes a better-held molecule of the layer in about 10^-3 s (C₅H₁₄NSi* + H₂ → SiMe₃(NMe₂) + H*, +0.6 eV), which may only thin it, as it's crowded. What that leaves can differ from the calculated gap.", "without the inhibitor": "By r²SCAN+rVV10, on Ru(0001) the precursor binds by 3.2 eV and stays, and is assumed to be taken up at every collision, which is an upper limit, as any barrier on its way in is left out. On Ru(0001) its bound state already has a bond far longer than in the gas, and so is partly reacted. On H-terminated SiC the precursor is taken up by reacting (Si–H* + Ru(EtCp)₂ → Si–Ru(EtCp)* + EtCpH), at under 10^-10 s⁻¹. On H-terminated SiC part of that reaction's way has no calculated top, so the rate may be too high. On H-terminated SiC that reaction may have an easier way than the one that is given, so the rate may be too low. Its calculated uptake is at least tenfold faster on Ru(0001) by all 3 methods."}}, "run_times": {"about": "Measured hours of all the calculations that this pair draws on, most of which other records share. A card is a GPU.", "programs": ["dft", "dft", "PET-MAD-S 1.6.0", "simple-dftd3 1.7"], "r²SCAN+rVV10": {"core_hours": 2046.03, "card_hours": 0.26}, "rev-vdW-DF2": {"core_hours": 169.4}, "optB88-vdW": {"core_hours": 163.77}, "HSE06-D3(BJ)": {"core_hours": 11.79, "card_hours": 0.01}, "ωB97M-V": {"core_hours": 31.34, "card_hours": 0.01}, "searches, and other runs": {"core_hours": 520.66, "card_hours": 0.23}}}